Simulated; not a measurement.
{"formula": "Sr2Cu2Ag", "space_group": "Immm", "property": "plasma frequency and Fermi velocity", "method": {"name": "r²SCAN", "program": "The DFT code and BoltzTraP2 26.3.1", "known_error": "In our tests on 28 metals, its plasma frequencies missed the measured ones by 13% in the median and were mostly too high, most of all in the magnets Fe and FeSn, at 1.7 and 2.6 times the measured."}, "notes": ["BoltzTraP2 interpolated the bands from 5836 irreducible k-points. The sums over the Fermi surface are at 300 K, without spin–orbit coupling. The plasma frequency is Drude's, unscreened. All electrons are taken to have one mean free path λ, which isn't calculated. Correlations that make electrons heavier are left out."], "structure": {"cell": {"a": 4.532, "b": 5.71, "c": 9.311}, "sites": [["Sr", "4i", 0, 0, 0.2997], ["Cu", "4g", 0, 0.2731, 0], ["Ag", "2b", 0, 0.5, 0.5]], "relaxed_in": "r²SCAN", "starting_structure": "a calculated one from the Open Quantum Materials Database"}, "values": {"plasma_frequency_eV": 3.85, "rms_fermi_velocity_1e5_m_per_s": 5.74, "resistivity_times_mean_free_path_1e-16_ohm_m2": 20.4, "lowest_plasma_frequency_eV": 3.11, "highest_plasma_frequency_eV": 4.4, "resistivity_times_mean_free_path_along_best_axis_1e-16_ohm_m2": 16.9, "resistivity_times_mean_free_path_along_worst_axis_1e-16_ohm_m2": 29.0}, "ground_state": {"method": "r²SCAN", "program": "dft", "energy_above_hull_meV_per_atom": 87, "magnetic_order": "none"}, "notes_on_the_results": {"notes": ["The plasma frequency is 4.40 eV along a, 3.94 along b and 3.11 along c, with a root mean square of 3.85. On their own k-mesh, these sums have 0.42 states per eV and atom at the Fermi level.", "The resistivity times λ is 16.9 × 10⁻¹⁶ Ω m² along a, 18.6 along b and 29.0 along c, with a harmonic mean of 20.4."]}, "run_times": {"this_property": ["r²SCAN single point with band energies, 2 runs (5 atoms, 432 k-points): 22 s (bands at 110 k-points) and 36 s (bands at 298 k-points) on 4 vCPUs (AMD EPYC).", "r²SCAN single point with band energies, 11 runs (5 atoms, 432 k-points): from 9 s (bands at 724 k-points) to 17 s (bands at 1,459 k-points) on 16 vCPUs, summing to 2.3 min.", "BoltzTraP2, band interpolation and Boltzmann transport, 4 runs (5 atoms, 3 bands): from 8 s (110 irreducible k-points) to 33 s (2,158 irreducible k-points) on 4 vCPUs (AMD EPYC), summing to 61 s.", "BoltzTraP2, band interpolation and Boltzmann transport (5 atoms, 3 bands, 5,836 irreducible k-points): 2.2 min on 32 vCPUs (AMD EPYC).", "Together these used 1.9 vCPU-hours."]}}